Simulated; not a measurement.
{"material": "AlN with Lu on 16.7% of the cation sites, as a (0001) film at +1% biaxial strain", "series": ["AlN with 8 X on cation sites, in a cell of 48 formula units, as a film at +1% strain: the element X changes", "AlN with n Lu on cation sites, in a cell of 48 formula units, as a film at +1% strain: the number n changes", "AlN with 8 Lu on cation sites, in a cell of 48 formula units, as a film: the strain changes"], "method": "Plane-wave PAW DFT in our DFT code, with static nuclei, in a neutral periodic cell of 48 formula units, Al40Lu8N48. Structures were searched with the learned potential PET-MAD, which also proposed the steps, and relaxed on r²SCAN+rVV10's forces at the k-point (¼, ¼, ¼). Values in r²SCAN, PBEsol and LDA are each relaxed again in that functional, on its own lattice, and HSE06's are single points on the r²SCAN+rVV10 structures. Energies, gaps and charges are taken on four k-points that include Γ, after a search for lower electronic states, which also tries spin in the main method, and in the others if the gap is narrow. A gap is between the last filled and the first empty level there, a defect's included. The smooth cutoff is centred at 570 eV, or 510 eV in HSE06. The film is a bulk cell with no surfaces, whose plane is held at this strain from the same composition's stress-free wurtzite phase (positive is tensile). Its height is free. The cations are in one fixed quasi-random arrangement. Coordinations are Hoppe's effective ones, with their weighted bond lengths. The layered structure is the wurtzite's own cell, relaxed with each column's mean buckling held at zero, so it needn't be a minimum. Two cells' levels are lined up by the mean electrostatic potential at their N atoms. There is no vibrational, surface or interface energy.", "known_errors": ["The checks against measurements give mean differences, for r²SCAN+rVV10 unless another method is named. Our marks were set beforehand. A value's is in brackets, and changes between compositions or stresses have to be within 50% of their size, with 80% going the right way.", "The lattice constant a, against AlScN and GaScN films: 0.8% off on 13 values (mark 1%); the changes are 31% off; 9 of 9 go the right way. This met our marks.", "The ratio c/a, against AlScN, AlBN, GaScN and ZnMgO films: 0.9% off on 20 values (mark 1.5%); the changes are 33% off; 12 of 12 go the right way. This met our marks.", "The HSE06 gap, against AlScN, AlBN, AlYN and ZnMgO films: 12% off on 13 values (mark 10%); the changes are 39% off; 7 of 8 go the right way. This missed our marks.", "The dopant's share past which rock salt is lower than wurtzite, against where it first appears in films: 33% off on 4 values (mark 25%). This missed our marks. It's 49% against 35 to 40% in AlScN, 37% against 58% in ZnMgO, and 19% against 30% in AlCrN.", "Other dopants weren't checked, nor the effects of vacancies or strain.", "VASP's r²SCAN+rVV10 differs by 1% on 7 energies (of 339 meV per formula unit on average).", "In undoped crystals, on 33 energies (of 350 meV per formula unit on average), the differences from the RPA are 3% for r²SCAN+rVV10, 5% for r²SCAN, 9% for PBEsol, 6% for LDA and 4% for HSE06.", "A doped cell's stress-free phases are searched twice, the second time harder. So a lower form may remain.", "Another quasi-random arrangement of the dopants changed 36 energies between phases by 5% on average, and 27 meV per formula unit at most."], "energy_over_the_wurtzite_phase_meV_per_formula_unit": {"layered hexagonal (held flat)": {"r²SCAN+rVV10": 312.9, "r²SCAN": 319.7, "PBEsol": 273.2, "LDA": 275.8, "HSE06": 320.3, "methods_agree_on_the_sign": "yes"}}, "lowest_of_these": {"r²SCAN+rVV10": "wurtzite", "r²SCAN": "wurtzite", "PBEsol": "wurtzite", "LDA": "wurtzite", "HSE06": "wurtzite"}, "changes": {"from": "AlN with Lu on 16.7% of the cation sites, as a (0001) film at 0% biaxial strain", "the layered hexagonal (held flat) phase's energy over the wurtzite phase's, in meV per formula unit": {"r²SCAN+rVV10": -68.5, "r²SCAN": -67.0, "PBEsol": -67.0, "LDA": -70.0, "HSE06": -67.1, "methods_agree_on_the_sign": "yes"}, "the wurtzite phase's gap, in eV": {"r²SCAN+rVV10": -0.11, "r²SCAN": -0.12, "PBEsol": -0.13, "LDA": -0.13, "HSE06": -0.14, "methods_agree_on_the_sign": "yes"}, "the wurtzite phase's last filled and first empty levels, in eV": {"HSE06": [0.07, -0.07]}}, "phases": {"wurtzite": {"search": "PET-MAD relaxed 17 starts, of which 17 kept this phase, and r²SCAN+rVV10 refined 1.", "r²SCAN+rVV10": {"a_A": 3.239, "c_A": 5.004, "c_over_a": 1.545, "mean_u": 0.3904, "least_and_most_buckling_of_a_column_A": [0.24, 0.64], "volume_per_cation_site_A3": 22.73, "by_element": {"Al": {"coordination": 4.0, "bond_A": 1.912, "bader_charge_e": 2.49}, "Lu": {"coordination": 4.0, "bond_A": 2.161, "bader_charge_e": 1.94}, "N": {"coordination": 3.8, "bond_A": 1.931, "bader_charge_e": -2.4}}, "mean_stress_in_the_plane_GPa": 3.6}, "r²SCAN": {"a_A": 3.243, "c_A": 5.014}, "PBEsol": {"a_A": 3.246, "c_A": 5.002}, "LDA": {"a_A": 3.22, "c_A": 4.957}, "gap_eV": {"r²SCAN+rVV10": 4.04, "r²SCAN": 4.05, "PBEsol": 3.38, "LDA": 3.62, "HSE06": 4.78}}, "layered hexagonal (held flat)": {"r²SCAN+rVV10": {"a_A": 3.239, "c_A": 4.507, "c_over_a": 1.391, "mean_u": 0.5, "least_and_most_buckling_of_a_column_A": [0.0, 0.0], "volume_per_cation_site_A3": 20.48, "by_element": {"Al": {"coordination": 3.6, "bond_A": 1.861, "bader_charge_e": 2.52}, "Lu": {"coordination": 4.6, "bond_A": 2.125, "bader_charge_e": 1.9}, "N": {"coordination": 3.5, "bond_A": 1.883, "bader_charge_e": -2.41}}, "mean_stress_in_the_plane_GPa": -21.9}, "r²SCAN": {"a_A": 3.243, "c_A": 4.525}, "PBEsol": {"a_A": 3.246, "c_A": 4.494}, "LDA": {"a_A": 3.22, "c_A": 4.443}, "gap_eV": {"r²SCAN+rVV10": 2.58, "r²SCAN": 2.63, "PBEsol": 2.09, "LDA": 2.01, "HSE06": 3.34}, "last_filled_and_first_empty_levels'_shifts_from_the_wurtzite_phase_eV": {"HSE06": [1.41, -0.03]}}}, "r²SCAN+rVV10_structure_of_the_wurtzite_phase": {"cell_A": [[9.717, 0.0, 0.0], [0.0, 11.221, 0.0], [0.0, 0.0, 10.007]], "fractional_positions": {"Al": "0.0025 0.0007 0.0006; 0.1630 0.2471 0.9990; 0.9980 0.1622 0.2499; 0.1604 0.4085 0.2477; 0.9934 0.0005 0.5016; 0.1570 0.2503 0.5001; 0.9976 0.1663 0.7501; 0.1607 0.4100 0.7537; 0.0080 0.5041 0.9966; 0.1581 0.7552 0.0025; 0.0037 0.6737 0.2511; 0.1563 0.9227 0.2482; 0.9947 0.4991 0.5069; 0.1542 0.7570 0.5025; 0.9960 0.6681 0.7503; 0.1582 0.9217 0.7545; 0.3283 0.9994 0.0034; 0.4994 0.2507 0.0052; 0.3293 0.1733 0.2464; 0.5062 0.4023 0.2521; 0.5053 0.2436 0.4964; 0.3295 0.1600 0.7536; 0.3303 0.4901 0.0125; 0.4978 0.7534 0.9983; 0.5054 0.9251 0.2539; 0.5102 0.7548 0.5086; 0.4987 0.9194 0.7502; 0.8343 0.2501 0.9959; 0.6704 0.1607 0.2552; 0.6748 0.9978 0.5042; 0.8339 0.2497 0.5055; 0.6685 0.1654 0.7458; 0.8398 0.4186 0.7547; 0.6640 0.4988 0.9977; 0.8445 0.7507 0.9983; 0.8393 0.9197 0.2545; 0.6772 0.5006 0.5098; 0.8353 0.7497 0.5059; 0.6763 0.6724 0.7541; 0.8414 0.9147 0.7481", "Lu": "0.3303 0.0025 0.4885; 0.5033 0.4062 0.7442; 0.3284 0.6722 0.2368; 0.3287 0.4938 0.4796; 0.3276 0.6708 0.7480; 0.6691 0.0009 0.9903; 0.8413 0.4137 0.2431; 0.6695 0.6717 0.2438", "N": "0.9978 0.0040 0.1908; 0.1589 0.2463 0.1889; 0.9954 0.1638 0.4432; 0.1358 0.4061 0.4349; 0.9981 0.0048 0.6919; 0.1633 0.2456 0.6940; 0.9986 0.1654 0.9404; 0.1666 0.4119 0.9453; 0.0235 0.5153 0.1839; 0.1484 0.7670 0.1882; 0.9974 0.6635 0.4442; 0.1424 0.9131 0.4357; 0.0023 0.5006 0.6989; 0.1429 0.7639 0.6912; 0.0033 0.6657 0.9391; 0.1652 0.9193 0.9460; 0.3307 0.0045 0.2035; 0.5041 0.2399 0.1952; 0.3291 0.1914 0.4343; 0.5270 0.4061 0.4479; 0.3270 0.9962 0.7045; 0.4969 0.2217 0.6833; 0.3324 0.1664 0.9472; 0.4950 0.4155 0.9584; 0.3345 0.4744 0.2098; 0.5006 0.7749 0.1821; 0.3325 0.6895 0.4629; 0.5211 0.9123 0.4431; 0.3154 0.4884 0.6921; 0.5198 0.7591 0.6970; 0.3284 0.6611 0.9744; 0.4801 0.9111 0.9373; 0.6718 0.9997 0.2063; 0.8328 0.2301 0.1853; 0.6723 0.1624 0.4469; 0.8342 0.4152 0.4599; 0.6724 0.9986 0.7025; 0.8336 0.2518 0.6963; 0.6647 0.1877 0.9332; 0.8386 0.4191 0.9509; 0.6516 0.4903 0.1836; 0.8528 0.7618 0.1872; 0.6700 0.6647 0.4599; 0.8347 0.9140 0.4475; 0.6859 0.5100 0.7005; 0.8368 0.7518 0.6953; 0.6695 0.6694 0.9504; 0.8549 0.9084 0.9355"}}, "run_times": ["one phase's search with PET-MAD, and its r²SCAN+rVV10 relaxations in our DFT code (96 atoms): 242 s on 4 vCPUs (AMD EPYC).", "one phase's search with PET-MAD, and its r²SCAN+rVV10 relaxations in our DFT code (96 atoms): 133 s on 8 vCPUs (AMD EPYC).", "one phase's r²SCAN+rVV10 relaxations in our DFT code as a clamped film, with starts and steps from PET-MAD (96 atoms): 100 s on 8 vCPUs (Intel Xeon).", "one route's r²SCAN+rVV10 relaxations and elastic bands in our DFT code, with starts and steps from PET-MAD (96 atoms): 753 s on 8 vCPUs (Intel Xeon).", "r²SCAN+rVV10 single points in our DFT code, with a search for lower electronic states and Bader charges (96 atoms): 309 s on 8 vCPUs (Intel Xeon).", "the phases, bands and saddle relaxed again in r²SCAN, in our DFT code, with steps from PET-MAD (96 atoms): 1,102 s on 8 vCPUs (Intel Xeon).", "r²SCAN single points in our DFT code, with a search for lower electronic states (96 atoms): 66 s on 8 vCPUs (AMD EPYC 9755).", "the phases, bands and saddle relaxed again in PBEsol, in our DFT code, with steps from PET-MAD (96 atoms): 356 s on 8 vCPUs (Intel Xeon).", "PBEsol single points in our DFT code, with a search for lower electronic states (96 atoms): 188 s on 8 vCPUs (Intel Xeon).", "the phases, bands and saddle relaxed again in LDA, in our DFT code, with steps from PET-MAD (96 atoms): 444 s on 8 vCPUs (Intel Xeon).", "LDA single points in our DFT code, with a search for lower electronic states (96 atoms): 51 s on 8 vCPUs (AMD EPYC 9755).", "HSE06 single points in our DFT code, with a search for lower electronic states (96 atoms): 26 s on one H100."]}